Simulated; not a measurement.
{"formula": "V2FePtN", "space_group": "P4/mmm", "property": "optical response and colour of a metal", "method": {"name": "r²SCAN", "program": "dft", "known_error": "In our tests on 21 metals, its reflectance near 633 nm missed the measured one by 4 percentage points in the median, but by 19 to 28 in copper, TiN and AuAl₂, and in an earlier test by 38 in VN."}, "notes": ["The spectrum is that of independent particles, without local fields or spin–orbit coupling. The free electrons' damping isn't calculated, but taken as 0.1 eV. The transitions between bands are smeared by 0.1 eV, and their lifetimes, which would smooth peaks and dips, are left out.", "A reflectance is a flat surface's at normal incidence, and the colour is that of its mirror reflection in daylight. They and ε are means over polarisations. The film is free-standing and has that mean ε, and the sunlight is AM1.5G. The sphere is far smaller than the wavelength, and a value for a range is a mean over photon energy.", "These are the figures of the magnetic order that is given, and can change much with that order. The plasma energy and colour can be far off if the moments are false.", "The lowest plasmon is taken as the first energy at which ε₁ rises through zero with an ε₂ under 2, or under 5 if that zero is sharp. The strongest peak of energy loss can lie far higher. Over 8 eV ε₁ often grazes zero, so the plasmon can be many eV wide, and another zero could have counted. Its energy hasn't been tested against measurement.", "The remaining notes are on the crystal's structure and ground state.", "r²SCAN can give a metal moments that are too large, or that the real one lacks, and can choose the wrong order."], "values": {"unscreened_plasma_energy_of_free_electrons_eV": 4.61, "least_unscreened_plasma_energy_over_polarisations_eV": 4.51, "polarisation_of_plasmon_and_onset": "none, as they are those of the mean ε", "lowest_plasmon_eV": 11.32, "interband_onset_eV": null, "reflectance_percent": {"450 nm": 53, "550 nm": 56, "633 nm": 60, "650 nm": 60}, "permittivity_at_633_nm": {"ε1": -3.9, "ε2": 25}, "interband_ε2": {"0.5 eV": 71, "0.75 eV": 61, "1 eV": 40, "1.25 eV": 32, "1.5 eV": 28, "2 eV": 23, "3 eV": 15, "5 eV": 8.9}, "plasmonic_quality_−ε1/ε2_at_633_nm": 0.16, "colour_CIELAB": {"L*": 80, "a*": 0, "b*": 3, "C*": 3}, "sunlight_absorbed_by_an_opaque_piece_percent": 38, "daylight_through_a_10_nm_film_percent": 21, "width_of_hyperbolic_range_eV": 0.0, "absorption_of_a_small_sphere_in_water_um2_per_um3": {"400 to 700 nm": 14, "700 to 1350 nm": 4.7}, "mean_interband_ε2_from_800_to_2500_nm": 45}, "structure": {"cell": {"a": 3.931, "c": 3.863}, "sites": [["V", "2e", 0, 0.5, 0.5], ["Fe", "1a", 0, 0, 0], ["Pt", "1c", 0.5, 0.5, 0], ["N", "1b", 0, 0, 0.5]], "relaxed_in": "r²SCAN", "starting_structure": "a calculated one from the Open Quantum Materials Database"}, "ground_state": {"method": "r²SCAN", "program": "dft", "energy_above_hull_meV_per_atom": 137, "magnetic_order": "ferrimagnetic"}, "notes_on_the_results": {"notes": ["The free electrons' plasma energy is 4.61 eV (4.7 across c and 4.5 along c). The mean ε₁ first rises through zero at 5.01 eV, but with an ε₂ of 8.9 that is too damped to count as a plasmon. The lowest zero that is sharp, or has little loss, is the plasmon at 11.32 eV.", "The mean ε₂ of the transitions between bands is already over 1 at 0.3 eV, the lowest energy that is looked at, so no onset is given. A clear window, in which it stays under 1 just above the plasmon, is looked for only where the plasmon lies under 5 eV.", "At 633 nm, depending on the polarisation, it reflects 59% across c and 62% along c, a contrast of 2 points by the unrounded values.", "The absorption of a small sphere of it in water has no strong, clear peak between 0.5 and 5 eV, but rises to 51 μm² per μm³ by 5 eV. The sphere's plasmon needs ε₁ near −3.5 and a small ε₂.", "From 4.69 eV to 5.45 eV, ε₁ is negative for one polarisation and positive for another, and that is the widest of several such stretches. But to count as hyperbolic it has to be larger in size than ε₂ in both, and no such range is 0.05 eV wide. Within that stretch it comes nearest at 5.12 eV, where ε is 1.4 + 9.3i across c and −2.1 + 9.5i along c."]}, "run_times": {"this_property": ["r²SCAN single point with independent-particle optics (5 atoms, 1,458 k-points, 74 bands, k·p interpolation between the k-points, spin-polarised): 1.9 min on 4 vCPUs (Intel Xeon)."]}}